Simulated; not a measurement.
{"material": "amorphous Ge₅Se₉₅", "family": "selector and phase-change alloys", "design": {"base": "Se", "second": "Ge", "second_percent": 5, "third": null, "third_percent": 0, "fourth": null, "fourth_percent": 0}, "nominal_atomic_percent": {"Ge": 5.0, "Se": 95.0}, "method": "A learned potential (a NEP) cooled 6 melts of about 100 atoms (starting temperature 1200 K) at 0.7 K/ps, under 0.3 GPa, and another, PET-MAD, annealed them. r²SCAN+rVV10 then relaxed each glass's atoms and volume at 0 K. The melts were cooled under a load, which was chosen to bring six trial glasses near their measured densities. So fast a quench leaves more disorder than a real glass has, and the composition may really crystallise or unmix. VASP then calculated the cells in r²SCAN+rVV10 at one k-point, without spin. A cell counts as relaxed if no force is over 0.15 eV/Å. A learned potential proposes how the ions follow a strain or a field, and directions in which it slides are pinned. That can leave one cell's modulus a fifth too high. The moduli are Voigt's averages, an upper bound. Neighbours are counted within 0.4 Å of the sum of their covalent radii but not across four-membered rings, and their means are over the atoms. The mean bond length averages each kind of bond's median. The formation energy is from the elements' crystals and molecules, whose runs had their own cutoff and k-meshes, with no correction. The electrons' responses are plain r²SCAN's. The spectrum is of independent electrons on a finer mesh, with the empty bands raised by HSE06's shift. Tauc's line is fitted where α is 100,000 to 400,000 per cm. The index is at 1550 nm, from that spectrum alone. The index leaves out the defects' absorption, below the Tauc gap or under 0.25 eV in r²SCAN. A nearly gapless cell's index can be a fifth from the others'.", "check_against_measurements": {"summary": "Against measurements on chalcogenide films and glasses, this method's mean error, and its root-mean-square error in a change, were: density 3% low and 4% (32 cases, and 1 with no value); Young's modulus 14% low and 20% (32 cases); index 7% high and 11% (18 cases); dielectric constant κ 4% high and 24% (8 cases, and 2 with no value); Tauc gap 22% low and 29% (27 cases). Over amorphous materials of all sorts, they were 1% high and 2% for 50 bond lengths, and 1% high and 13% for 53 coordination numbers. Between like materials the Tauc gap did no better than predicting no change. There were too few cases to judge dielectric constant κ. No formation energy or thermal conductivity was compared.", "properties": {"density": {"bar": "met", "least_change_taken_as_resolved": "10%"}, "Young's modulus": {"bar": "missed, with an error in a change of 20%, against a bar of 13% and 44% for predicting no change", "least_change_taken_as_resolved": "22%"}, "refractive index": {"bar": "missed, with an error in a change of 11%, against a bar of 3.5% and 22% for predicting no change", "least_change_taken_as_resolved": "13%"}, "mean bond length": {"bar": "missed, with an error in a change of 2.7% among films, against a bar of 2% and 22% for predicting no change", "least_change_taken_as_resolved": "4%"}, "mean coordination number": {"bar": "missed, with an error in a change of 13% (15% among films), against a bar of 10% and 69% for predicting no change", "least_change_taken_as_resolved": "17%"}}, "failed": {"Tauc gap, between like materials": "an error in a change of 29%, against a bar of 9% and 24% for predicting no change"}}, "remarks": ["Tauc's line is fitted to the cells' mean r²SCAN spectrum of independent electrons, raised by that much, where α is 100,000 to 400,000 cm⁻¹."], "density_g_per_cm3": {"mean": 4.189, "standard_error": 0.016, "cells": 6}, "youngs_modulus_gpa": {"mean": 11.648, "standard_error": 0.485, "cells": 6}, "refractive_index": {"mean": 2.599, "standard_error": 0.028, "cells": 4}, "static_dielectric_constant": {"mean": 8.285, "standard_error": 0.57, "cells": 4}, "tauc_gap_ev": {"mean": 1.507, "standard_error": 0.064, "cells": 4}, "mean_coordination": {"mean": 2.1, "standard_error": 0.0, "cells": 6}, "mean_bond_length_angstrom": {"mean": 2.362, "standard_error": 0.001, "cells": 6}, "formation_energy_ev_per_atom": {"mean": 0.05, "standard_error": 0.003, "cells": 6}, "reuss_lower_bound_on_youngs_modulus_gpa": 10.262, "neighbours": {"Ge": {"Se": {"number": 4.0, "median_distance_angstrom": 2.391}}, "Se": {"Ge": {"number": 0.211, "median_distance_angstrom": 2.391}, "Se": {"number": 1.789, "median_distance_angstrom": 2.355}}}, "spectrum": {"note": "Near and below the gap it includes the defect states that so fast a quench leaves.", "photon_energy_ev": [0.5, 1.0, 1.5, 2.0, 2.5, 3.0, 3.5, 4.0, 4.5], "epsilon_2": [0.0, 0.0, 0.006, 1.163, 4.386, 6.334, 7.483, 7.757, 6.966]}, "notes_on_the_results": {"remarks": ["HSE06's highest filled and lowest empty levels at Γ, which may be a defect's, lie 1.98, 1.75, 1.76, 1.81 eV apart in the cells. It puts the six levels on each side of the gap 0.62 eV further apart, on average, than r²SCAN does.", "The cells' own indices are 2.553, 2.680, 2.581, 2.582, and those cells' mean density is 4.186 g/cm³."]}, "run_times": ["melt and quench on a learned NEP in LAMMPS, and an anneal on PET-MAD-S 1.6, 6 runs (100 atoms): 659 to 1,454 s each on 4 vCPUs (AMD EPYC, Intel Xeon).", "r²SCAN+rVV10 relaxation in VASP, 6 runs (100 atoms): 532 to 2,334 s each on 16 vCPUs (AMD EPYC, Intel Xeon).", "r²SCAN response to a field in VASP, 4 runs (100 atoms): 1,470 to 2,421 s each on 16 vCPUs (AMD EPYC, Intel Xeon).", "r²SCAN+rVV10 force constants in VASP, 4 runs (100 atoms): 501 to 752 s each on 16 vCPUs (AMD EPYC).", "r²SCAN+rVV10 elastic constants in VASP, 6 runs (100 atoms): 792 to 1,431 s each on 16 vCPUs (AMD EPYC, Intel Xeon).", "HSE06 levels in VASP, 4 runs (100 atoms): 128 to 249 s each on 16 vCPUs (AMD EPYC).", "r²SCAN optical spectrum in VASP, 4 runs (100 atoms): 661 to 989 s each on 16 vCPUs (AMD EPYC)."]}